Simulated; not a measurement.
{"formula": "GeAs4Te7", "space_group": "P-3m1", "property": "effective masses", "method": {"name": "r²SCAN+rVV10 without spin–orbit coupling or phonons, as the bare bands' conductivity masses, averaged over each edge's carriers at 300 K", "program": "The DFT code and BoltzTraP2 26.3.1", "known_error": "In our tests against HSE06 with spin–orbit coupling, r²SCAN's mean masses were 8% off for the electrons of 12 semiconductors and 13% off for the holes of nine, which were mostly too light."}, "notes": ["A carrier's mass is the harmonic mean over directions.", "The distance to the next band is the least at one k-point, among the states within 0.1 eV of the edge.", "Spin–orbit coupling on its heavy atoms can change the masses markedly.", "Coordinates of k are in the reciprocal axes of the conventional cell.", "The remaining notes are on the crystal's structure and ground state.", "The ground state's two gaps alone don't show whether spin–orbit coupling has inverted the bands.", "With spin–orbit coupling a gap in r²SCAN+rVV10 is usually too narrow, unless the bands are inverted, so it needn't be nearer the real one than the gap without."], "caution": "The crystal's structure or ground state is in some doubt; see the notes after the results.", "structure": {"cell": {"a": 4.076, "c": 23.197}, "sites": [["Ge", "1a", 0, 0, 0], ["As", "2d", "1/3", "2/3", 0.1554], ["As", "2d", "1/3", "2/3", 0.4211], ["Te", "1b", 0, 0, 0.5], ["Te", "2c", 0, 0, 0.2228], ["Te", "2d", "1/3", "2/3", 0.6471], ["Te", "2d", "1/3", "2/3", 0.9248]], "relaxed_in": "r²SCAN+rVV10", "starting_structure": "a calculated one from the Materials Project"}, "values": {"electron_mass_mₑ": 0.13, "electron_masses_by_direction_mₑ": {"in the ab plane": 0.1, "along c": 0.31}, "electron_density_of_states_mass_mₑ": 0.75, "effective_density_of_conduction_states_at_300_K_per_cm3": 1.6e+19, "conduction_bottom_at": "near k = (0.07, 0, 0.26)", "distance_to_the_next_conduction_band_eV": 0.06, "hole_mass_mₑ": 0.22, "hole_masses_by_direction_mₑ": {"in the ab plane": 0.25, "along c": 0.18}, "hole_density_of_states_mass_mₑ": 0.77, "effective_density_of_valence_states_at_300_K_per_cm3": 1.7e+19, "valence_top_at": "near k = (0.01, 0.12, 0.36)", "distance_to_the_next_valence_band_eV": 0.23}, "ground_state": {"method": "r²SCAN+rVV10", "program": "dft", "energy_above_hull_meV_per_atom": 21, "magnetic_order": "none"}, "notes_on_the_results": {"notes": ["The remaining notes are on the crystal's structure and ground state.", "In r²SCAN+rVV10, a gap as narrow as this crystal's is often half the real one, or less."]}, "run_times": {"this_property": ["r²SCAN+rVV10 single point with band energies, 6 runs (12 atoms, 144 k-points): from 10 s (bands at 28 k-points) to 66 s (bands at 320 k-points) on 16 vCPUs, summing to 4.3 min.", "r²SCAN+rVV10 single point with band energies (12 atoms, 144 k-points, bands at 2 k-points): 47 s on 4 vCPUs (Intel Xeon).", "BoltzTraP2, band interpolation and Boltzmann transport (12 atoms, 8 bands, 642 irreducible k-points): 28 s on 4 vCPUs (Intel Xeon).", "Together these used 74 vCPU-minutes."]}}